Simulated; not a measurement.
{"formula": "La4AgGeO", "space_group": "Cmcm", "property": "Bader charges", "method": {"name": "r²SCAN, with Bader's analysis of the density", "program": "our DFT code", "known_error": "In our tests on over 100 crystals, our DFT code's and VASP's mean charges of an element differed by 0.01 e in the median, and by about 0.3 e at most, in perchlorates, where our DFT code's match a calculation with all the electrons."}, "notes": ["A Bader charge is not an oxidation state: in a salt it's usually smaller, and in an alloy it also counts how the atoms share the space.", "Our own script averages the atoms' charges, and gives any maximum of the density on a bond between two like atoms of a non-metal or metalloid to those atoms.", "Electrons between the atoms, as in an electride, count as an atom's unless the density has a maximum there."], "values": {"mean_charges_e": {"La": 1.32, "Ag": -1.83, "Ge": -2.01, "O": -1.45}, "mean_basin_volumes_Å3": {"La": 25.6, "Ag": 37.8, "Ge": 38.6, "O": 13.1}}, "structure": {"cell": {"a": 6.938, "b": 15.97, "c": 6.929}, "sites": [["La", "4c", 0, 0.069, 0.25], ["La", "4c", 0, 0.4316, 0.25], ["La", "8d", 0.25, 0.25, 0], ["Ag", "4c", 0, 0.6173, 0.25], ["Ge", "4c", 0, 0.8816, 0.25], ["O", "4c", 0, 0.2545, 0.25]], "relaxed_in": "r²SCAN", "starting_structure": "a calculated one from the Alexandria database"}, "ground_state": {"method": "r²SCAN", "program": "our DFT code", "energy_above_hull_meV_per_atom": 74, "magnetic_order": "none"}, "run_times": {"this_property": ["Our DFT code, r²SCAN single point with Bader charges (14 atoms, 256 k-points): 34 s on 16 vCPUs (Intel Xeon)."]}}